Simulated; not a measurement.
{"formula": "Hf3Pd4Bi4", "space_group": "I-42m", "property": "piezoelectric response", "method": {"name": "r²SCAN, from the Berry phases and stresses of strained cells, the Born charges and the vibrations at Γ, at 0 K", "program": "dft", "known_error": "In our tests of r²SCAN on three crystals like wurtzite, d₃₃ was 2 to 20% from the measured one, and a soft crystal's coefficients, or those whose electrons' and atoms' parts largely cancel, can be much further off."}, "notes": ["The coefficients are the independent ones of one domain, in Voigt's notation, with x along a and y in the plane of a and b. e is for a held strain, and d for a free crystal. Both change sign in the inverted crystal.", "The values leave out spin–orbit coupling.", "The remaining notes are on the crystal's structure and ground state.", "Without spin–orbit coupling, the gap in r²SCAN of a compound of Pb, Bi or Po can be far wider than the real one, as it is in PbTe and Bi₂Te₃."], "values": {"largest_longitudinal_e_C_per_m2": 0.11, "largest_longitudinal_d_pC_per_N": 1.2, "largest_shear_d_pC_per_N": 2.3, "size_of_hydrostatic_d_pC_per_N": 0.0, "largest_longitudinal_g_mV_m_per_N": 5.6, "largest_thickness_coupling_k2_percent": 0.0, "largest_shear_thickness_coupling_k2_percent": 0.1, "largest_clamped_film_e31f_C_per_m2": 0.11, "largest_harvesting_figure_GPa": 0.06, "e_C_per_m2": {"e14": 0.1, "e36": 0.09}, "d_pC_per_N": {"d14": 2.3, "d36": 1.9}, "elastic_constants_GPa": {"C11": 143, "C12": 84.2, "C13": 82.5, "C33": 143, "C44": 43.2, "C66": 50.5}}, "structure": {"cell": {"a": 6.47, "c": 12.633}, "sites": [["Hf", "2a", 0, 0, 0], ["Hf", "4d", 0, 0.5, 0.25], ["Pd", "8i", 0.2327, 0.2327, 0.1304], ["Bi", "4c", 0, 0.5, 0], ["Bi", "4e", 0, 0, 0.2689]], "relaxed_in": "r²SCAN", "starting_structure": "a calculated one from the Open Quantum Materials Database"}, "ground_state": {"method": "r²SCAN", "program": "dft", "energy_above_hull_meV_per_atom": 0, "magnetic_order": "none"}, "notes_on_the_results": {"notes": ["The longitudinal e is largest in size along (x, y, z) = (0.58, 0.58, 0.58), at +0.11 C/m². Of that, +0.06 comes from the electrons with the atoms held, and +0.05 from the atoms' shifts, to which the vibration at 141 cm⁻¹ (47% Hf and 46% Bi, by kinetic energy) gives +0.10.", "A plate's most nearly longitudinal thickness vibration has a coupling k² of under 0.1%, however the plate is cut. A shear thickness vibration's k² is up to 0.1%, with the normal along the lattice's [110]. Its motion is along (x, y, z) = (0.00, 0.00, 1.00), with an e of 0.10 C/m² in size and a stiffness at zero field of 43.2 GPa. The static permittivity along that normal is 25.3.", "In a film that its substrate holds in the plane, the transverse coefficient e₃₁,f, which is the charge on its faces for a stretch in the plane, is up to 0.11 C/m² in size, with the film's normal along (x, y, z) = (0.53, 0.66, 0.53). With that normal, e₃₁,f is −0.11 C/m² for a stretch along (x, y, z) = (−0.64, −0.10, 0.76), against −0.09 for one across that. Of the −0.11, −0.06 comes from the electrons with the atoms held, and −0.05 from the atoms' shifts, to which the vibration at 141 cm⁻¹ (47% Hf and 46% Bi, by kinetic energy) gives −0.13. The harvesting figure e₃₁,f²/ε is up to 0.06 GPa, with the normal along (x, y, z) = (0.53, 0.66, 0.53), where the film's relative permittivity is 24.9.", "In size, the largest longitudinal d is 1.2 pC/N, along (x, y, z) = (0.58, 0.58, 0.58). The largest voltage coefficient g of a plate with electrodes on its faces, which is d over the free crystal's permittivity, both along its normal, is 5.6 mV m/N, along (x, y, z) = (0.57, 0.57, 0.58). The largest shear coefficient of any cut is 2.3 pC/N in size, with the field along a, and the shear in the plane normal to the field. The crystal isn't polar, so an equal pressure on all sides gives no polarisation."]}, "run_times": {"this_property": ["r²SCAN DFPT Γ-point phonons, permittivity and Born charges with their ground state (11 atoms, 5×5×5 k-mesh, 7×7×7 k-mesh for the density and further k-points of its own for the field's response): 4.4 min on 16 vCPUs (Intel Xeon).", "r²SCAN single point with Berry-phase polarisation, 3 runs (11 atoms, 7×7×7 k-mesh): 61 s to 2.1 min each on 4 vCPUs (Intel Xeon), summing to 4.8 min.", "r²SCAN single point with Berry-phase polarisation, 2 runs (11 atoms, 7×7×7 k-mesh): 52 to 58 s each on 16 vCPUs (Intel Xeon).", "Together these used 2.0 vCPU-hours."]}}